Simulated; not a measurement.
{"material": "amorphous SiO₂/largely crystalline HfO₂ with an oxide layer of 75% Sr and 25% Te", "family": "dipole layers between amorphous silica and largely crystalline hafnia", "design": {"dopant": "Te", "codopant": "Sr", "share": 75}, "added_cations_1e14_per_cm2": {"Sr": 5.44, "Te": 1.81}, "method": "Learned potentials made this structure. NEP89 quenched the two films, and PET-MAD relaxed them, and then, with every mass set to 25 u, melted the middle of the stack at 5000 K, held it at 3200 K for 4.5 ps, cooled it to 1400 K in 9 ps and then to 100 K, and relaxed it. r²SCAN at 500 eV (PAW, Γ point, dipole correction) then relaxed it for up to 12 steps, towards 0.12 eV/Å. Atoms tagged 0 stayed where the potentials put them, and those tagged 2 moved as one body. The undoped stacks' and crystalline oxides' values were calculated beforehand in the DFT code, with the same PAW files. A threshold shift is the vacuum step of a blank, which is the same stack with a layer of HfO₂, less this stack's.", "check_against_measurements": "This method missed its check: for six elements, differences between mean shifts were 0.32 V off, where 0.25 was allowed and predicting no change gives 0.44. That supports a large change's direction, and not its size. The other quantities are unchecked. Measured with Sr alone, in other stacks: the most negative of five caps of unknown dose (Kirsch et al., Applied Physics Letters, 2008), whose shifts were 0.25 to 0.6 V in size (Sivasubramani et al., VLSI Symposium 2007). No measured shift was compared for Te.", "limits": "There is no silicon channel, gate metal or fixed charge, and the layer was put at the interface by hand. The potentials have no explicit long-range electrostatics. PET-MAD's energies favour large dipoles more than r²SCAN's do, so it probably exaggerates differences between layers. The slab's free faces can set its gap. The melt's height is fixed by an assumed volume for each oxide, which the added thickness mostly repeats.", "note": "This is one small glass. Its step scatters from glass to glass by 0.6 to 1.2 V, depending on the layer, so only the mean of many is a prediction. A state's shares are as the DFT code divides it among the atoms, and another division would give other shares.", "zero_of_the_shifts": "The blank only adds HfO₂ to HfO₂, which should shift nothing, yet its vacuum step lies 0.26 ± 0.05 V from that of the stack with no layer, for an unknown cause. So the zero of these shifts is unsure by about that much, and those from the blank were mostly more negative than the measured ones.", "threshold_shift_of_all_cells_V": {"mean": -1.175, "standard_error": 0.09, "cells": 128, "mean_from_the_stack_with_no_layer": -0.911}, "r2SCAN": {"vacuum_step_hafnia_less_silica_eV": -0.485, "slab_gap_eV": 3.116, "highest_filled_state_shares": {"Si": 0.0, "O": 0.93, "Hf": 0.03, "Sr": 0.04, "Te": 0.0}, "lowest_empty_state_shares": {"Si": 0.04, "O": 0.45, "Hf": 0.0, "Sr": 0.01, "Te": 0.5}, "threshold_shift_V": -1.597, "largest_force_left_eV_per_angstrom": 0.202, "dopants": {"Sr": {"effective_coordination_number": 5.0, "oxygen_bond_angstrom": 2.505, "share_of_its_oxygens_on_Si": 0.25, "share_of_its_oxygens_on_Hf": 0.71}, "Te": {"effective_coordination_number": 2.91, "oxygen_bond_angstrom": 1.902, "share_of_its_oxygens_on_Si": 0.33, "share_of_its_oxygens_on_Hf": 0.33}}, "Si_O_Si_bridges": 45, "oxygens_on_one_Si": 6, "O_O_bonds": 0}, "structure_from_the_learned_potentials": {"cell_angstrom": [10.5, 10.5, 29.0], "elements": "Si Si Si O O Si O Si O O O O O Si O Si O Si O O O Si O O Si O O O O O Si Si Si O Si Si O Si O O O O Si O Si O O O O O Si Si O O O Si Si O O O Si O O Si O O O O O O O O Hf O O O Hf O O O O O O O O O O O Hf Hf O O O O Hf O Hf Hf Hf Hf Hf O O O O Hf O Hf O Hf Hf O O O O Hf O O Hf O Hf Hf Hf O O Hf Hf O Hf Hf O O O O Hf O O O O O O O O O Sr O O O Sr Sr O Sr O O Te O O Te Sr Sr O O", "tags": "100000100111101010100010000011111100110000011010001111111110111101101000122212212212222111111221112121211212122211211122211221112212212111221221111111111111111111", "positions_angstrom": [[4.226, 6.213, 11.859], [4.351, 6.326, 8.659], [2.448, 8.462, 7.81], [2.838, 4.144, 5.97], [7.627, 9.33, 5.113], [5.653, 1.527, 7.56], [5.268, 0.647, 8.841], [7.677, 0.293, 5.807], [6.146, 0.677, 6.24], [8.694, 3.826, 13.696], [6.792, 8.743, 11.383], [4.181, 6.263, 10.256], [4.562, 7.68, 12.465], [7.079, 5.138, 5.913], [8.179, 0.477, 11.924], [1.261, 4.443, 6.22], [9.616, 5.292, 9.604], [0.442, 7.311, 6.161], [4.264, 9.574, 10.705], [1.574, 8.473, 6.427], [0.241, 3.421, 5.419], [9.214, 2.897, 5.735], [10.238, 7.507, 11.015], [8.537, 1.519, 5.076], [8.112, 7.9, 5.743], [5.745, 7.101, 8.501], [7.882, 7.853, 7.364], [10.353, 6.924, 7.612], [0.34, 4.747, 12.177], [0.127, 1.389, 11.605], [0.553, 8.832, 10.502], [9.378, 0.707, 10.843], [9.066, 6.408, 10.673], [1.508, 5.824, 9.889], [7.291, 6.694, 8.353], [4.309, 4.074, 6.649], [5.771, 10.111, 12.994], [7.385, 9.716, 12.597], [3.362, 9.729, 8.158], [4.557, 2.524, 6.961], [8.149, 4.062, 5.351], [8.451, 0.153, 7.225], [8.473, 1.536, 8.093], [9.864, 9.846, 10.11], [3.939, 0.013, 9.433], [7.405, 5.312, 7.504], [1.5, 8.512, 9.218], [3.285, 7.091, 7.725], [7.002, 2.208, 8.163], [9.685, 7.836, 5.308], [5.246, 9.013, 11.851], [9.541, 5.075, 13.151], [7.825, 6.941, 9.83], [2.74, 5.732, 12.28], [1.18, 4.184, 15.41], [1.191, 0.595, 12.555], [3.158, 2.247, 11.152], [8.915, 1.611, 9.631], [1.272, 9.546, 11.841], [4.376, 4.826, 8.083], [1.663, 4.988, 11.298], [8.513, 5.818, 12.058], [2.612, 1.441, 12.471], [0.386, 5.669, 8.681], [0.984, 4.418, 7.84], [2.973, 1.219, 9.912], [4.714, 2.647, 11.4], [9.368, 2.627, 7.333], [8.187, 8.997, 13.747], [7.318, 6.586, 5.178], [1.026, 5.926, 5.582], [5.529, 4.662, 5.723], [1.405, 9.747, 19.728], [3.793, 6.354, 22.101], [6.28, 1.107, 23.86], [3.793, 9.853, 22.103], [6.218, 2.803, 19.844], [6.322, 6.354, 21.904], [1.075, 6.35, 21.925], [5.16, 4.565, 20.3], [6.279, 4.605, 23.858], [3.48, 1.1, 23.921], [5.013, 1.024, 20.225], [8.72, 8.101, 23.924], [1.034, 4.6, 23.881], [6.28, 8.11, 23.854], [9.049, 2.847, 22.109], [5.115, 2.706, 18.21], [6.374, 9.963, 19.798], [0.604, 5.907, 16.117], [5.543, 8.137, 20.181], [10.365, 4.623, 20.266], [4.37, 4.308, 16.208], [6.322, 9.86, 21.9], [2.332, 6.351, 23.504], [8.21, 1.55, 16.902], [1.424, 6.25, 19.738], [9.17, 4.74, 18.523], [10.167, 1.098, 22.404], [9.109, 0.962, 18.572], [7.573, 9.852, 23.488], [2.425, 7.949, 19.705], [1.076, 9.852, 21.923], [5.552, 8.613, 15.818], [2.269, 5.803, 17.708], [2.331, 2.849, 23.504], [10.497, 6.322, 18.216], [10.164, 4.598, 22.406], [5.057, 6.143, 18.138], [7.572, 6.351, 23.491], [2.331, 9.851, 23.504], [9.049, 9.849, 22.107], [2.64, 9.978, 18.1], [2.485, 2.699, 17.96], [6.324, 2.85, 21.901], [1.218, 2.818, 19.746], [10.366, 1.119, 20.285], [7.965, 9.54, 18.715], [7.572, 2.848, 23.49], [3.48, 8.101, 23.92], [4.911, 4.603, 22.385], [3.755, 4.503, 18.032], [6.21, 6.262, 19.685], [1.077, 2.845, 21.922], [3.795, 2.852, 22.105], [9.374, 8.133, 18.361], [3.672, 1.111, 18.417], [2.436, 4.49, 19.912], [4.91, 8.105, 22.382], [4.912, 1.103, 22.384], [5.441, 10.276, 18.0], [1.036, 8.102, 23.881], [8.718, 4.598, 23.922], [10.404, 8.116, 20.222], [10.165, 8.101, 22.406], [8.023, 6.653, 18.956], [10.472, 9.934, 18.233], [9.366, 7.906, 16.412], [1.036, 1.102, 23.881], [8.722, 1.097, 23.923], [7.331, 4.171, 18.941], [9.05, 6.35, 22.112], [3.479, 4.602, 23.919], [7.562, 1.278, 19.844], [7.595, 7.081, 15.17], [10.143, 2.854, 18.342], [2.282, 3.551, 10.88], [4.169, 0.844, 16.087], [0.11, 8.695, 14.416], [6.657, 3.467, 16.348], [2.38, 1.122, 20.013], [3.123, 2.835, 14.937], [9.899, 6.203, 14.256], [5.368, 5.2, 12.465], [6.227, 3.455, 12.347], [0.764, 0.569, 14.079], [5.749, 2.879, 14.003], [5.832, 10.428, 16.093], [9.935, 2.577, 15.445], [3.453, 7.897, 17.166], [8.948, 4.813, 16.565], [1.686, 7.39, 15.546]]}, "structure_after_r2SCAN": {"cell_angstrom": [10.5, 10.5, 29.0], "elements": "Si Si Si O O Si O Si O O O O O Si O Si O Si O O O Si O O Si O O O O O Si Si Si O Si Si O Si O O O O Si O Si O O O O O Si Si O O O Si Si O O O Si O O Si O O O O O O O O Hf O O O Hf O O O O O O O O O O O Hf Hf O O O O Hf O Hf Hf Hf Hf Hf O O O O Hf O Hf O Hf Hf O O O O Hf O O Hf O Hf Hf Hf O O Hf Hf O Hf Hf O O O O Hf O O O O O O O O O Sr O O O Sr Sr O Sr O O Te O O Te Sr Sr O O", "tags": "100000100111101010100010000011111100110000011010001111111110111101101000122212212212222111111221112121211212122211211122211221112212212111221221111111111111111111", "positions_angstrom": [[4.22, 6.038, 11.859], [4.351, 6.326, 8.659], [2.448, 8.462, 7.81], [2.838, 4.144, 5.97], [7.627, 9.33, 5.113], [5.653, 1.527, 7.56], [5.269, 0.648, 8.843], [7.677, 0.293, 5.807], [6.146, 0.677, 6.24], [8.503, 3.433, 13.098], [6.785, 8.397, 11.622], [4.203, 6.188, 10.254], [4.418, 7.531, 12.477], [7.079, 5.138, 5.913], [8.02, 0.274, 11.838], [1.261, 4.443, 6.22], [9.58, 5.246, 9.533], [0.442, 7.311, 6.161], [4.409, 9.398, 10.623], [1.574, 8.473, 6.427], [0.241, 3.421, 5.419], [9.214, 2.897, 5.735], [10.248, 7.393, 10.972], [8.537, 1.519, 5.076], [8.112, 7.9, 5.743], [5.745, 7.101, 8.501], [7.882, 7.853, 7.364], [10.353, 6.924, 7.612], [0.281, 4.594, 12.041], [-0.029, 1.174, 11.688], [0.526, 8.73, 10.463], [9.272, 0.538, 10.828], [9.054, 6.353, 10.618], [1.507, 5.751, 9.878], [7.291, 6.694, 8.353], [4.309, 4.074, 6.649], [5.692, 9.949, 13.001], [7.331, 9.558, 12.689], [3.362, 9.729, 8.158], [4.557, 2.524, 6.961], [8.149, 4.062, 5.351], [8.451, 0.153, 7.225], [8.473, 1.536, 8.093], [9.802, 9.71, 10.075], [3.988, -0.07, 9.456], [7.405, 5.312, 7.504], [1.485, 8.452, 9.182], [3.285, 7.091, 7.725], [7.002, 2.208, 8.163], [9.685, 7.836, 5.308], [5.215, 8.807, 11.886], [9.404, 4.753, 12.904], [7.854, 6.982, 9.795], [2.759, 5.459, 12.229], [0.528, 3.559, 15.298], [1.071, 0.342, 12.558], [3.052, 2.096, 11.214], [8.896, 1.518, 9.635], [1.298, 9.418, 11.742], [4.376, 4.826, 8.083], [1.643, 4.816, 11.227], [8.432, 5.713, 11.938], [2.431, 1.293, 12.506], [0.378, 5.659, 8.675], [0.984, 4.418, 7.84], [2.955, 1.024, 10.003], [4.567, 2.539, 11.498], [9.368, 2.627, 7.333], [8.163, 8.986, 13.901], [7.318, 6.586, 5.178], [1.026, 5.926, 5.582], [5.529, 4.662, 5.723], [0.837, 8.901, 19.528], [3.249, 5.432, 21.909], [5.736, 0.186, 23.668], [3.249, 8.932, 21.91], [5.684, 1.892, 19.66], [5.778, 5.432, 21.711], [0.531, 5.428, 21.732], [4.58, 3.649, 20.09], [5.735, 3.684, 23.665], [2.936, 0.178, 23.729], [4.475, 0.11, 20.031], [8.176, 7.18, 23.731], [0.49, 3.679, 23.688], [5.736, 7.189, 23.661], [8.505, 1.925, 21.917], [4.588, 1.812, 18.022], [5.828, 9.055, 19.606], [0.125, 5.352, 15.989], [5.023, 7.211, 19.955], [9.833, 3.719, 20.086], [3.713, 3.496, 16.101], [5.778, 8.939, 21.707], [1.788, 5.429, 23.312], [7.752, 0.708, 16.666], [0.904, 5.402, 19.577], [8.655, 3.844, 18.321], [9.623, 0.177, 22.211], [8.567, 0.098, 18.336], [7.029, 8.93, 23.296], [1.886, 7.131, 19.586], [0.532, 8.93, 21.731], [5.197, 7.91, 15.506], [1.836, 5.068, 17.654], [1.787, 1.928, 23.311], [9.985, 5.425, 18.053], [9.62, 3.677, 22.214], [4.66, 5.185, 17.937], [7.028, 5.43, 23.298], [1.787, 8.929, 23.312], [8.505, 8.928, 21.915], [2.035, 9.138, 17.851], [1.946, 1.838, 17.788], [5.78, 1.928, 21.709], [0.67, 1.94, 19.571], [9.844, 0.168, 20.066], [7.401, 8.642, 18.491], [7.028, 1.926, 23.298], [2.936, 7.179, 23.728], [4.367, 3.682, 22.192], [3.215, 3.662, 17.963], [5.728, 5.321, 19.534], [0.533, 1.924, 21.729], [3.251, 1.931, 21.913], [8.791, 7.22, 18.244], [3.128, 0.229, 18.236], [1.883, 3.604, 19.755], [4.366, 7.183, 22.19], [4.368, 0.182, 22.191], [4.853, 9.342, 17.81], [0.492, 7.181, 23.689], [8.174, 3.676, 23.729], [9.863, 7.243, 20.019], [9.621, 7.18, 22.214], [7.54, 5.737, 18.854], [9.914, 9.048, 17.951], [8.928, 6.996, 16.298], [0.492, 0.181, 23.688], [8.178, 0.176, 23.73], [6.84, 3.29, 18.88], [8.506, 5.429, 21.919], [2.935, 3.681, 23.726], [7.017, 0.374, 19.605], [7.322, 6.699, 14.565], [9.614, 1.969, 18.174], [2.163, 3.353, 10.78], [3.628, -0.023, 15.891], [-0.082, 8.712, 15.334], [6.006, 2.9, 16.283], [1.859, 0.234, 19.832], [2.335, 2.017, 15.062], [9.585, 5.685, 14.184], [5.445, 5.113, 12.465], [6.263, 3.295, 12.202], [0.635, 0.246, 14.081], [5.976, 2.669, 13.864], [5.347, 9.705, 15.945], [9.183, 2.066, 15.082], [3.165, 7.078, 17.119], [8.282, 3.941, 16.406], [1.297, 6.829, 15.606]]}, "run_times": ["melt and quench of 2 cells with the learned potential PET-MAD, 64 runs (162 atoms): 2,706 to 5,179 s each on 4 vCPUs (AMD EPYC, Intel Xeon).", "r²SCAN relaxation, 128 runs (162 atoms): 121 to 1,333 s each on 16 vCPUs (AMD EPYC, Intel Xeon).", "HSE06 single point, 4 runs (162 atoms): 609 to 1,243 s each on 16 vCPUs (AMD EPYC, Intel Xeon)."]}